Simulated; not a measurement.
{"what": "Modifying a surface, as before an etch: added O, on bare NiAl(110)", "coverage": "1 O atom in the cell, which is 1.1 per nm², or 1/8 for each (1×1) cell of the unreconstructed face", "series": "The coverage changes, through 1, 4, 8, 12, 16 and 24 in the cell.", "method": "Plane-wave PAW DFT in our DFT code, with a smooth cutoff centred on 570 eV, a Γ-centred 3×3 mesh, a dipole correction, and Gaussian smearing of 0.2 eV, extrapolated to zero. Slabs and gases were relaxed in r²SCAN+rVV10. RPBE and rev-vdW-DF2 are single points on the r²SCAN+rVV10 structures and lattice, and of those only rev-vdW-DF2 has dispersion. The cell keeps the untreated lattice, so a modified layer can be strained. Energies have no zero-point, thermal or spin–orbit terms, and none is a barrier. Each slab's energy had a search for lower electronic states, spin-polarised ones included. Each gas is the lowest of a few shapes, in each functional's own lowest spin, which needn't be the measured ground state.", "starting_surface": "Al₃₂Ni₃₂, over 92.4 Å². The slab was cut from the bulk crystal, with 4 atomic layers. The lowest 2 are held at the bulk's places.", "search": "Basin hopping with short anneals, on the learned potentials PET-MAD-XS and PET-MAD-S (1.6), which have no spin, tried 5,921 structures, with the added atoms on the surface, in its bonds and beneath it. The lowest structures with other added elements were also tried here, first on a learned potential. The surface's own atoms could move, but none was added or lost. A structure didn't count if a molecule had come off, if two like added atoms had bonded, if one lay among the held atoms, or if it stood over 6 Å above the starting top. DFT calculated 4 of them and relaxed 1, with PET-MAD-S choosing the optimiser's steps. DFT ranked them without spin, apart from the few that had a search for lower states. The lowest in this cell needn't be the real surface's form, nor one that it can reach.", "known_errors": "This kind's check against measurements passed for structures, and missed for energies and levels. In r²SCAN+rVV10, 25 bond lengths of adatoms on metals, Si and Ge were off by a mean 1.3% (0.03 Å), and the commonest site was right in all 30 layers, though for I on Ni(100) the lowest structure was a rebuilt one, and not the measured overlayer. It overbound H, O, Cl and I on metals by a mean 12% of the bond to the free atom (0.41 eV in 14 cases, against a mark of 8%), and by 28% in the four with a halogen. On those 14, rev-vdW-DF2 erred by 12% and RPBE by 5%. They take the lowest calculated coverage, which can be below the measured one. In r²SCAN+rVV10, eight changes of a work function, ionisation energy or electron affinity were off by a mean 38% (0.51 eV, against a mark of 25%), and 11 of 12 measured signs were right. The largest error was 87% (2.6 eV), for O on diamond, where the search found a rebuilt layer that the real surface needn't have. Against nine measured enthalpies of reactions among main-group gases, the bare electronic energies were off by a mean 2% (0.16 eV) in r²SCAN+rVV10, 8% in RPBE, 5% in rev-vdW-DF2 and 2% in HSE06. Against four of tungsten's fluorides, which also lack spin–orbit coupling, r²SCAN+rVV10 overbound by a mean 7% (0.9 eV). Removal energies haven't been checked against measurements, and aren't etch rates. They can jump by several eV between coverages, with how well the hole heals. Of about 1,600 whose remaining atoms another calculation also reached, a fifth were over 10% lower with the rest in its lowest known form. RPBE's removal energies can be far below the others'. In one test each on Si, TiN and HfO₂, relaxing the slabs in RPBE at its own volume raised them by 1, 5 and 19% (up to 0.65 eV), which closed under a fifth of that difference. A second search, twice as hard and from another seed, ended over 0.05 eV a cell above or below the first in 3 of 78 plain overlayers, and in 33 of 76 rebuilt layers. Those 33 differed by a median 3% of the mean reaction energy (0.04 eV), and four by over 10%. On the same structures and one k-point, VASP differed from our DFT code by a mean 0.7% in both 173 reaction energies (0.01 eV) and 100 removal energies (0.03 eV).", "lowest_structure_in_r²SCAN+rVV10": "The added atoms lie on the surface, and break none of its back bonds.", "reaction_energies_eV (negative is downhill)": [{"reaction": "1/2 O₂(g) → O(surface)", "mean_from_the_starting_surface": {"r²SCAN+rVV10": -3.28, "RPBE": -2.67, "rev-vdW-DF2": -3.18}, "methods_on_its_sign": "they agree"}, {"reaction": "O(g) → O(surface)", "mean_from_the_starting_surface": {"r²SCAN+rVV10": -6.11, "RPBE": -5.56, "rev-vdW-DF2": -6.26}, "methods_on_its_sign": "they agree"}, {"reaction": "H₂O(g) → O(surface) + H₂(g)", "mean_from_the_starting_surface": {"r²SCAN+rVV10": -0.8, "RPBE": -0.31, "rev-vdW-DF2": -0.76}, "methods_on_its_sign": "they agree"}], "taking_off_an_atom": {"about": "The energy to take one atom of the surface into the gas, alone or with ligands from within 5 Å. PET-MAD-S ranked up to 12 unlike atoms that have enough within that reach, mostly with only their own and the nearest others, and DFT relaxed what the easiest of those left behind. That had no further search, so each value is an upper bound on its reaction's energy in this cell. A lone atom was taken from a modified site. Bonds and moves are net changes, since a like atom can drop into the hole. Only these products were tried.", "from_this_surface": [{"leaves_as": "Ni(g)", "its_unpaired_electrons_in_r²SCAN+rVV10": 2, "energy_eV": {"r²SCAN+rVV10": 5.32, "RPBE": 4.66, "rev-vdW-DF2": 5.4}, "methods_on_the_sign": "they agree", "bonds_cut": {"Al–Ni": 6, "Ni–O": 1}, "net_bonds_gained_by_the_rest": {"Ni–O": 1}, "atoms_tried": 1, "largest_move_of_the_rest_Å": 0.83}, {"leaves_as": "NiO(g)", "its_unpaired_electrons_in_r²SCAN+rVV10": 2, "energy_eV": {"r²SCAN+rVV10": 7.57, "RPBE": 6.17, "rev-vdW-DF2": 7.16}, "methods_on_the_sign": "they agree", "bonds_cut": {"Al–Ni": 6, "Al–O": 2}, "its_ligands": "It had 1 of its 1 ligand already.", "atoms_tried": 4, "largest_move_of_the_rest_Å": 0.16}, {"leaves_as": "AlO(g)", "its_unpaired_electrons_in_r²SCAN+rVV10": 1, "energy_eV": {"r²SCAN+rVV10": 7.01, "RPBE": 5.52, "rev-vdW-DF2": 6.2}, "methods_on_the_sign": "they agree", "bonds_cut": {"Al–Ni": 6, "Ni–O": 1, "Al–O": 1}, "its_ligands": "It had 1 of its 1 ligand already.", "atoms_tried": 3, "largest_move_of_the_rest_Å": 0.16}], "from_the_starting_surface": [{"leaves_as": "Ni(g)", "its_unpaired_electrons_in_r²SCAN+rVV10": 2, "energy_eV": {"r²SCAN+rVV10": 5.87, "RPBE": 5.21, "rev-vdW-DF2": 5.91}, "methods_on_the_sign": "they agree", "bonds_cut": {"Al–Ni": 6}, "atoms_tried": 1, "largest_move_of_the_rest_Å": 0.11}]}, "the_modified_layer": {"about": "All in r²SCAN+rVV10, as means over each group. For the surface's own atoms, two numbers are the values before and after the modification. Bonds are judged by distance. A back bond joins two of the starting surface's atoms, other than H and terminal groups, and counts as broken once it's 25% longer or another atom has gone into it. ICOHP (more negative for a stronger covalent bond, and not a bond energy) and the bond order ICOBI come from our DFT code's own, still provisional projection, and compare only between bonds of the same elements. Bader's charges are left out where their basins are in doubt. Löwdin's depend on the projection, and show only trends.", "added_atoms": [{"atoms": "1 O, bonded to 2 Al and 1 Ni", "height_over_those_Å": 0.99, "Bader_charge_e": -1.57, "Löwdin_charge_e": -0.79, "O–Ni": {"length_Å": 1.963, "ICOHP_eV": -1.83, "ICOBI": 0.25}, "O–Al": {"length_Å": 1.798, "ICOHP_eV": -5.95, "ICOBI": 0.6}}], "lowest_and_highest_added_atom_over_the_starting_top_Å": [1.0, 1.0], "mean_distance_to_the_nearest_like_added_atom_Å": {"O": 9.9}, "the_surface's_atoms": [{"atoms": "2 Al, bonded to 1 O of the added atoms", "rise_Å": 0.08, "Bader_charge_e": [1.51, 1.9], "change_of_Löwdin_charge_e": 0.47, "back_bonds_an_atom": {"before": 6.0, "kept": 6.0}, "kept_back_bonds": {"to": "Ni", "length_Å": [2.508, 2.562], "ICOHP_eV": [-1.42, -1.23], "ICOBI": [0.242, 0.195]}}, {"atoms": "1 Ni, bonded to 1 O of the added atoms", "rise_Å": 0.05, "Bader_charge_e": [-1.81, -1.16], "change_of_Löwdin_charge_e": 0.11, "back_bonds_an_atom": {"before": 6.0, "kept": 6.0}, "kept_back_bonds": {"to": "Al", "length_Å": [2.448, 2.484], "ICOHP_eV": [-1.56, -1.31], "ICOBI": [0.263, 0.214]}}], "broken_back_bonds_in_the_cell": 0}, "levels_eV": {"work_function_before_and_after": {"r²SCAN+rVV10": [4.87, 4.93], "RPBE": [4.62, 4.68], "rev-vdW-DF2": [4.89, 4.96]}, "its_change": {"r²SCAN+rVV10": 0.05, "RPBE": 0.06, "rev-vdW-DF2": 0.07}}, "other_structures": {"others_that_r²SCAN+rVV10_relaxed_to_within_0.01_to_0.2_eV_a_cell": 0}, "structure": {"about": "Relaxed in r²SCAN+rVV10, in Cartesian Å, and without its 32 deepest atoms.", "cell": [[11.43, 0.0, 0.0], [-5.715, 8.082, 0.0], [0.0, 0.0, 26.0]], "added": ["O 8.57 2.60 9.13"], "others": ["Al -1.43 2.02 8.21", "Al 7.14 2.02 8.21", "Al 4.29 2.04 8.15", "Al 1.42 2.04 8.15", "Al 4.29 6.07 8.14", "Al 1.43 6.07 8.14", "Al -4.32 6.12 8.13", "Al -1.39 6.12 8.13", "Ni -2.86 4.19 7.99", "Ni 5.73 0.03 7.94", "Ni -0.02 0.03 7.94", "Ni 2.86 0.04 7.94", "Ni 2.86 4.05 7.93", "Ni 0.04 4.06 7.91", "Ni 5.68 4.06 7.91", "Ni 2.86 8.01 7.90", "Ni -2.86 6.05 6.06", "Al -1.44 4.05 6.05", "Al 7.15 4.05 6.05", "Ni 5.75 2.04 6.04", "Ni -0.03 2.04 6.04", "Al 1.42 0.01 6.04", "Al 4.29 0.01 6.04", "Al 7.15 0.00 6.03", "Al 10.00 0.00 6.03", "Ni 2.86 2.02 6.02", "Al 4.28 4.04 6.02", "Al 1.43 4.04 6.02", "Ni 2.86 6.05 6.00", "Ni 0.01 6.07 6.00", "Ni 5.71 6.07 6.00", "Ni 8.57 2.01 6.00"]}, "run_times": ["r²SCAN+rVV10 relaxation of the starting surface in our DFT code, with other functionals' single points (64 atoms): 1,199 s on 16 vCPUs (AMD EPYC).", "r²SCAN+rVV10 relaxations of a gas in our DFT code, with other functionals' single points, 7 runs (1 to 3 atoms): 29 to 1,726 s each on 8 vCPUs (AMD EPYC).", "relaxations with the treatment undone, on the learned potential PET-MAD-S (1.6): 14 s on 32 vCPUs (AMD EPYC 9755).", "r²SCAN+rVV10 relaxations of the surfaces that products leave behind, in our DFT code, with other functionals' single points, 2 runs (63 to 64 atoms): 813 to 1,140 s each on 32 vCPUs (AMD EPYC, Intel Xeon).", "basin hopping on the learned potentials PET-MAD-XS and PET-MAD-S (1.6), 2 runs (65 atoms): 505 to 603 s each on 16 vCPUs (Intel Xeon).", "r²SCAN+rVV10 relaxations of a coverage's candidates in our DFT code, with other functionals' single points (65 atoms): 737 s on 32 vCPUs (Intel Xeon).", "relaxations with a learned potential, and not DFT (65 atoms): 1 s on one shared H100."]}